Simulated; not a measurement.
{"formula": "AgBi2Cl8", "space_group": "P-1", "property": "effective masses", "method": {"name": "r²SCAN+rVV10 without spin–orbit coupling or phonons, as the bare bands' conductivity masses, averaged over each edge's carriers at 300 K", "program": "The DFT code and BoltzTraP2 26.3.1"}, "notes": ["A carrier's mass is the harmonic mean over directions.", "The distance to the next band is the least at one k-point, among the states within 0.1 eV of the edge.", "The moments are held in their order, which a real crystal may have lost at 300 K. Another order, even of nearly the same energy, can halve or double a heavy mass.", "Values are capped at 50 mₑ. A heavier mass is only rough, and the interpolation's noise can make it far too light.", "The remaining notes are on the crystal's structure and ground state.", "Without a U, the gap in r²SCAN+rVV10 of a compound with moments on an open d shell can be several times too narrow.", "r²SCAN+rVV10 can choose the wrong magnetic order, or give one to a crystal that really has none."], "caution": "Some of these results are doubtful; see the notes after them.", "values": {"electron_mass_mₑ": 8.8, "electron_masses_by_direction_mₑ": {"along [1−10]": 3.0, "along c": "over 50", "at 14° from [11−1]": "over 50"}, "electron_mass_within_layers_mₑ": 18, "electron_density_of_states_mass_mₑ": 11, "effective_density_of_conduction_states_at_300_K_per_cm3": 9.1e+20, "distance_to_the_next_conduction_band_of_its_spin_eV": 2.53, "hole_mass_mₑ": 12, "hole_masses_by_direction_mₑ": {"at 2° from [1−10]": 4.3, "along c": "over 50", "at 14° from [11−1]": "over 50"}, "hole_mass_within_layers_mₑ": 22, "hole_density_of_states_mass_mₑ": 12, "effective_density_of_valence_states_at_300_K_per_cm3": 1e+21, "distance_to_the_next_valence_band_of_its_spin_eV": 0.37}, "structure": {"cell": {"a": 6.954, "b": 7.314, "c": 10.954, "alpha": 53.19, "beta": 50.09, "gamma": 56.97}, "sites": [["Ag", "1a", 0, 0, 0], ["Bi", "2i", 0.1248, 0.0025, 0.6231], ["Cl", "2i", 0.1075, 0.2644, 0.3037], ["Cl", "2i", 0.2756, 0.8034, 0.1343], ["Cl", "2i", 0.2135, 0.6921, 0.8909], ["Cl", "2i", 0.408, 0.2547, 0.5456]], "relaxed_in": "r²SCAN+rVV10", "starting_structure": "a calculated one from the Alexandria database"}, "ground_state": {"method": "r²SCAN+rVV10", "program": "dft", "energy_above_hull_meV_per_atom": 58, "magnetic_order": "antiferromagnetic"}, "notes_on_the_results": {"notes": ["Electrons: 3.01 mₑ along [1−10], 120 along c and 480 at 14° from [11−1], with a harmonic mean of 8.76. Within the layers the mass runs from 9.58 mₑ at 15° from the normal to the bc plane to 120 along c, with a harmonic mean of 17.8, or 16.1 with the heavier counted as 50. Their density-of-states mass, with all bands and valleys, is 11.0 mₑ. At the edge's own wavevector, the next band of its spin lies 2.78 eV higher. Among the states within 0.1 eV of the edge, that vertical distance falls to about 2.53 eV.", "Holes: 4.34 mₑ at 2° from [1−10], 59 along c and 350 at 14° from [11−1], with a harmonic mean of 12.0. Within the layers the mass runs from 13.2 mₑ at 15° from the normal to the bc plane to 59 at 2° from c, with a harmonic mean of 21.6, or 20.9 with the heavier counted as 50. Their density-of-states mass, with all bands and valleys, is 11.9 mₑ. At the edge's own wavevector, the next band of its spin lies 0.65 eV lower. Among the states within 0.1 eV of the edge, that vertical distance falls to about 0.37 eV.", "The gap of these bands, 0.70 eV, is well under HSE06's, 1.68, so their edges may be other states than the real ones, or have other shapes.", "The magnetic cell is twice as large as the crystal's primitive cell. That folds the bands, so the next band can be the same one, brought from another wavevector.", "The remaining notes are on the crystal's structure and ground state.", "The crystal's relaxation moved far from the starting structure."], "on_the_method": {"known_error": "We have no test on magnets or on bands as narrow as its electrons' and holes', whose masses depend strongly on the functional, and whose real carriers often hop as small polarons."}}, "run_times": {"this_property": ["r²SCAN+rVV10 single point with band energies, 5 runs (22 atoms, 60 k-points, spin-polarised): from 33 s (bands at 2 k-points) to 2.1 min (bands at 290 k-points) on 16 vCPUs, summing to 6.4 min.", "BoltzTraP2, band interpolation and Boltzmann transport (22 atoms, 6 bands, 296 irreducible k-points): 2 s on 4 vCPUs (AMD EPYC).", "Together these used 1.7 vCPU-hours."]}}